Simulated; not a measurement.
{"defect": "a dangling bond on Si, backed by two Ge and one O", "passivant": "OH", "place": "0.4 Å into the Si₀.₇₅Ge₀.₂₅ from interface 4, the lower (001) face of Si₀.₇₅Ge₀.₂₅ under SiO₂", "stack": "HfO₂/SiO₂ on Si₀.₇₅Ge₀.₂₅(001)", "series": ["one dangling bond's passivants (at H114, a dangling bond on Si, backed by two Ge and one O) in a stack of HfO₂/SiO₂ on Si₀.₇₅Ge₀.₂₅(001), by the passivant", "OH on the dangling bonds in a stack of HfO₂/SiO₂ on Si₀.₇₅Ge₀.₂₅(001)", "OH, at the dangling bond that H114 leaves in a stack of HfO₂/SiO₂ on Si(001), and in stacks of the same bonding, by the channel's share of Ge"], "model": "The clean cell has 289 atoms and is 10.9 × 10.9 Å in the plane. It repeats 16 Å of Si₀.₇₅Ge₀.₂₅, 6 Å of amorphous SiO₂, 10 Å of amorphous HfO₂ and 6 Å of amorphous SiO₂, with no vacuum. The cell is a periodic stack of 16 Å of Si₀.₇₅Ge₀.₂₅(001), at Si's r²SCAN lattice in the plane, and 10 Å of amorphous HfO₂, of about 9.5 g/cm³, with 6 Å of amorphous SiO₂ between them on each side. The alloy is ordered, and its outermost plane on each face is all Si. The channel's two faces have 24 Si–O and 4 Si–H bonds, and 2 Si–Si between their own atoms. The film has just enough oxygen to close every shell. The learned potentials NEP89 and PET-MAD melted the film and cooled it over about 160 ps, with restraints that kept the faces' chosen bonds, the layers and a small dipole, and kept it from crystallising. It was chosen from several such quenches for a clean gap and a weak field in the channel, in r²SCAN, as HfO₂/SiO₂ on Si(001), whose elements were then changed. r²SCAN made and undid 12 defects in it, to let it settle, and relaxed its atoms and its period. A real interface has many local structures, and this is only one model.", "method": "Plane-wave PAW DFT in our DFT code, with waves that fade out about a cutoff of 510 eV and end at 561, the one k-point (¼, ¼, ¼) and 0.01 eV of Gaussian smearing. The meta-GGA r²SCAN and the screened hybrid HSE06 each relaxed all the atoms, at a fixed lattice. The learned potential PET-MAD, which knows no charge, relaxed 10 starts of the bare defect and 50 with the passivant, and proposed their forms. Rough neutral single points, and then the relaxed states' orbitals, suggested which charges could be stable with the Fermi level between about -1.6 and 2.5 eV on HSE06's scale below. No charge past ±4 was tried, nor past ±2 in a cell that differs from the clean one only by an O atom or an added H. r²SCAN relaxed the likeliest forms, and any that were built by rule, with the charge +1, 0 or −1 when bare and 0 with the passivant. In each charge that the passivated one held, it also relaxed any new form among the lowest two that another learned potential found from those forms and 32 or more distortions. For the passivated defect that search had two rounds, whose starts and forms are counted together, repeats included. The second had more and other distortions, and handed up to twice as many forms to r²SCAN. HSE06 relaxed the lowest of them, and further starts. Each charge's lowest state was then solved again with a free spin and a search for lower electronic states. A charge counts only if it stays at the defect, and its periodic images are removed by this study's own solution of Komsa and Pasquarello's model for layered dielectrics. The single points are only of the charges that HSE06 holds. So small a cell can't show a shallow level. A layer's band edges are calculated apart, in the same functional on a k-mesh, and lined up by the potential at its inner atoms. They are the bulk material's, and lack a thin layer's confinement, though a monolayer's are those of the lone sheet. A crystal's have r²SCAN's shift from spin–orbit coupling, which nothing else has, and a glass's lie in the tails of its bands. No energy has vibrations or temperature.", "known_errors": "Against 10 measured activation energies of H₂'s reaction with dangling bonds and of the H's loss, with zero-point terms, HSE06 was 0.35 eV off on average (16% of their size). That missed our marks, but beat predicting no change between like cases. The others' mean misses were: HISS 0.36 eV (17%), r²SCAN 0.39 eV (18%). At the Si and Ge of a channel, its barriers counted from H₂ in the gas were on average 0.33 eV too low (21%), and its energies to free an H atom 0.48 eV too high (18%). Some of the measured barriers count from H₂ dissolved in the oxide, which could move that first error by 0.1 eV (6%) either way. Those are all in Si, SiGe, SiC or SiO₂, and no other material's, passivant's or step's energy was checked. r²SCAN's anharmonic X–H stretches were on average 2.6% from 12 measured ones, some of them on free surfaces. That failed our check, as it did no better between like cases than predicting no change. Against 10 measured levels of dangling bonds at Si and SiC under SiO₂, HSE06 was 0.58 eV off on average (28% of the gap). That failed our check, as it did no better between like cases than predicting no change. On Si its +1/0 levels were on average 0.31 eV too low (28%), and its 0/−1 levels 0.13 eV too high (12%). On SiC those of a C adatom over a second-layer C, which may not be the measured centre, were 2.01 eV too high (62%). Against 46 measured levels of main-group defects in bulk crystals, placed in the middle of such stacks' channels, HSE06 gave a value for 43, and was 0.13 eV off on average (7% of the gap). That missed our marks, but beat predicting no change between like cases. Against 24 measured levels of transition metals placed likewise, HSE06 was 0.18 eV off on average (13% of the gap). That passed our check. Against 9 measured levels in insulators, which are less surely assigned, HSE06 gave a value for 7, and was 0.54 eV off on average (8% of the insulator's calculated gap), mostly too low. That missed our marks, but beat predicting no change between like cases. Against 36 measured valence offsets at insulators, HSE06 was 0.73 eV off on average (36% of their size), mostly too low. That missed our marks, but beat predicting no change between like cases. HSE06's isotropic hyperfine couplings were a median of 22% from 9 measured ones. That missed our marks, but beat predicting no change between like cases. This stack's HSE06 barrier for holes from amorphous HfO₂ into amorphous SiO₂, as a mean over its interfaces, is 0.54 eV (53%) under the median of 2 laboratories' measurements. A 4×4 k-mesh moved r²SCAN's formation energies of seven defects by up to 0.03 eV (about 1%) in a stack on Si that is 12 Å wide, and a Si vacancy's by 0.18 eV (about 5%) in one of 11 Å. The search for forms had one round unless the method says two, and it can miss a lower one, above all in a glass. After one round, a harder search put some charge over 0.1 eV lower in r²SCAN in 18 of 70 random defects, by 0.55 eV on average (19% of those formation energies) and up to 1.3. After two, a third round did so in 8 of 50 others, by 0.47 eV on average (23% of those formation energies) and up to 1.0. A state with fewer than two unpaired electrons had our DFT code's light search for lower electronic states, and its standard one lowered none of 180 such states. In 139 defects, VASP's r²SCAN levels on the same structures differed by 0.02 eV on average (0.8% of the first layer's HSE06 gap). In 73 cases drawn at random, a wider search from another seed found a passivated form over 0.1 eV lower in r²SCAN for 21, by up to 3.44 eV (74% of its binding energy). In 69 cases, VASP's r²SCAN binding energy on the same structures differed by 0.03 eV on average (0.5%).", "notes": ["The stack was built round an H atom at this site, so a larger passivant may have less room than one that was there as the insulator grew.", "In each charge the search preferred forms in which the passivant stays as a cap on that atom. One with other bonds can be lower.", "Bare: At a level outside the gap of Si₀.₇₅Ge₀.₂₅, one of the two charges would in time give its carrier to those bands. It stays at the defect here, since this thin cell's gap is wider or its own atoms hold it.", "With the passivant: No other charge was run, as no form had an orbital at the defect that could take one in that range. This cell can't show a shallow level.", "With the passivant: The defect may have further levels in its own layer's wider gap, since a charge whose orbital lies in the bands of Si₀.₇₅Ge₀.₂₅ can't be kept on it here."], "conventions": "Edges, levels and orbitals count from each functional's own valence edge of Si₀.₇₅Ge₀.₂₅, where that layer comes nearest to the bare defect. A built-in field makes that edge vary with depth, which moves any energy that changes the charge. A binding energy is what it takes to remove the passivant, and a reaction energy is negative where passivation gives energy off. An energy at an edge or at mid-gap has the Fermi level there in Si₀.₇₅Ge₀.₂₅, and each defect in its lowest held charge. Atoms keep their numbers in the clean stack, added ones follow those, and z runs across the layers. Each near atom is at its periodic image nearest the defect, so a bond may cross the cell's edge. An IAO charge is an atom's charge in our DFT code's intrinsic atomic orbitals.", "band_edges_eV": {"HSE06": {"Si₀.₇₅Ge₀.₂₅": {"valence": 0.0, "conduction": 0.91}, "amorphous HfO₂": {"valence": -3.5, "conduction": 2.05}, "amorphous SiO₂": {"valence": -4.07, "conduction": 3.4}}, "HISS": {"Si₀.₇₅Ge₀.₂₅": {"valence": 0.0, "conduction": 1.17}, "amorphous HfO₂": {"valence": -3.94, "conduction": 2.42}, "amorphous SiO₂": {"valence": -4.61, "conduction": 3.93}}, "TASK": {"Si₀.₇₅Ge₀.₂₅": {"valence": 0.0, "conduction": 0.84}, "amorphous HfO₂": {"valence": -3.25, "conduction": 2.07}, "amorphous SiO₂": {"valence": -3.86, "conduction": 4.64}}, "r²SCAN": {"Si₀.₇₅Ge₀.₂₅": {"valence": 0.0, "conduction": 0.57}, "amorphous HfO₂": {"valence": -2.99, "conduction": 1.46}, "amorphous SiO₂": {"valence": -3.46, "conduction": 2.9}}, "G₀W₀ from HSE06, in the bulk crystal, on HSE06's scale, with no like correction to the defect's levels": {"known_error": "G₀W₀'s edges aren't shown to be better than the hybrids'. It has no vertex terms or vibrations, its gap of Si is 1.41 eV, or 26% over the 1.12 measured at room temperature, and a start from r²SCAN made seven crystals' gaps 6 to 15% narrower.", "Si₀.₇₅Ge₀.₂₅": {"valence": -0.55, "conduction": 0.63}}}, "binding_energy_eV": {"against a free OH radical": {"with both in charge 0": {"HSE06": 5.2, "HISS": 5.29, "r²SCAN": 5.29}, "at the valence edge": {"HSE06": 5.2, "HISS": 5.22, "r²SCAN": 5.29}, "at mid-gap": {"HSE06": 5.2, "HISS": 5.29, "r²SCAN": 5.29}, "at the conduction edge": {"HSE06": 4.98, "HISS": 5.16, "r²SCAN": 5.2}}}, "reaction_energy_at_mid-gap_eV": {"exchanging atoms with O₂ molecules and H₂ molecules": {"HSE06": -4.81, "HISS": -5.06, "r²SCAN": -4.84}, "from H₂O, giving off 1/2 H₂": {"HSE06": -2.19, "HISS": -2.3, "r²SCAN": -2.35}}, "effect on the gap of Si₀.₇₅Ge₀.₂₅": {"bare, it has a deep level in the gap; with the passivant, it is neutral across the gap": ["HSE06", "HISS", "r²SCAN"]}, "lowest_held_charges_as_the_Fermi_level_rises_through_that_gap": {"bare": {"HSE06": ["0", "−1"], "HISS": ["+1", "0", "−1"], "TASK": ["0", "−1"], "r²SCAN": ["0", "−1"]}, "passivated": {"HSE06": ["0"], "HISS": ["0"], "r²SCAN": ["0"]}}, "charge_transition_levels_eV": {"bare": {"+1/0": {"HSE06": -0.04, "HISS": 0.07, "TASK": -0.43, "r²SCAN": -0.28}, "0/−1": {"HSE06": 0.7, "HISS": 1.04, "TASK": 0.47, "r²SCAN": 0.48}}, "passivated": "No deep level was found."}, "agreement_of_the_functionals": {"spread_of_the_binding_energy_at_mid-gap": "0.09 eV, or 2% of HSE06's binding energy", "all_give_the_reaction_with_the_elements_one_sign": true, "all_give_one_effect_on_the_gap": true}, "bare_at_mid-gap_in_HSE06": [{"charge": "0", "net_spin_moment_mu_B": 1, "atoms": [{"atom": "Si4", "bonds_angstrom": {"O110": 1.636, "Ge10": 2.368, "Ge15": 2.374}, "bond_angles_degrees": [101.9, 104.2, 111.8], "iao_charge": 0.57, "iao_charge_in_the_clean_stack": 0.73}], "largest_move_of_a_host_atom_angstrom": {"within 5 Å": 0.04, "beyond": 0.01}, "hirshfeld_spins": {"Si4": 0.58}, "hyperfine_couplings_MHz": [{"atom": "Si4", "isotope": "Si-29", "isotropic": -480.3, "principal_values": [-606.5, -418.7, -415.6]}, {"atom": "O110", "isotope": "O-17", "isotropic": -27.8, "principal_values": [-44.9, -19.6, -18.9]}, {"atom": "Si20", "isotope": "Si-29", "isotropic": -24.0, "principal_values": [-33.6, -19.6, -18.8]}, {"atom": "Si19", "isotope": "Si-29", "isotropic": -22.0, "principal_values": [-30.6, -18.3, -17.1]}], "localised_orbitals": [{"eV": -0.48, "spin": "up", "filling": 1.0, "share_on_the_near_atoms": 0.71, "largest_shares": {"Si4": 0.37, "Ge10": 0.09, "Ge15": 0.06}}, {"eV": 1.23, "spin": "down", "filling": 0.0, "share_on_the_near_atoms": 0.68, "largest_shares": {"Si4": 0.37, "Ge10": 0.07, "Ge15": 0.07}}], "included_correction_for_periodic_images_eV": 0.0}], "passivated_in_HSE06": [{"charge": "0", "net_spin_moment_mu_B": 0, "atoms": [{"atom": "O290", "bonds_angstrom": {"H291": 0.964, "Si4": 1.632}, "bond_angles_degrees": [117.3], "iao_charge": -0.83}, {"atom": "H291", "bonds_angstrom": {"O290": 0.964}, "iao_charge": 0.4}, {"atom": "Si4", "bonds_angstrom": {"O110": 1.621, "O290": 1.632, "Ge10": 2.361, "Ge15": 2.364}, "bond_angles_degrees": [102.9, 105.3, 107.0, 111.7, 112.5, 116.2], "iao_charge": 1.14, "iao_charge_in_the_clean_stack": 0.73}], "new_bonds_angstrom": {"Si4–O290": 1.63, "O290–H291": 0.96}, "largest_move_of_a_host_atom_angstrom": {"within 5 Å": 0.06, "beyond": 0.02}, "included_correction_for_periodic_images_eV": 0.0, "near_atoms_angstrom": {"O290": [-0.01, -0.01, -0.49], "H291": [0.74, 0.58, -0.38], "Si4": [-0.73, -0.58, 0.86], "O110": [-1.85, -1.65, 0.39], "Ge15": [0.77, -1.8, 2.23], "O115": [2.19, 2.06, -0.37], "Ge10": [-1.98, 0.98, 2.12], "O152": [0.34, 2.9, -1.96], "Si185": [1.94, 2.57, -1.89], "Si7": [2.39, -2.98, 0.99], "Si5": [2.68, 2.72, 1.07], "O199": [2.41, 1.39, -2.89], "O108": [3.5, -1.82, 0.73], "O155": [-2.47, -1.96, -2.62], "Si3": [-2.8, -2.89, 0.87], "Ge23": [2.21, -0.35, 3.55], "Si18": [-0.52, 2.3, 3.52], "Si13": [0.86, 3.7, 2.2], "Si14": [3.7, 0.97, 2.21], "Si19": [-3.29, -0.44, 3.55], "Si20": [-0.48, -3.17, 3.7]}}], "hydrogen's_vibrations_in_r²SCAN": {"charge": "0", "stretches_with_only_that_bond's_atoms_moving_per_cm": [{"bond": "O290–H291", "length_angstrom": 0.967, "with_H": {"harmonic": 3692, "anharmonic_fundamental": 3483}, "with_D": {"harmonic": 2688, "anharmonic_fundamental": 2577}}]}, "run_times": ["r²SCAN relaxation in our DFT code, 11 runs (288 to 290 atoms): 176 to 866 s each on 16 vCPUs (AMD EPYC, AMD EPYC 9755, Intel Xeon, Intel Xeon 6975P-C).", "search of the defect's forms with the learned potential PET-MAD, 3 runs (288 to 290 atoms): 193 to 477 s each on 16 vCPUs (AMD EPYC, Intel Xeon).", "r²SCAN single point with a search for lower states in our DFT code, 5 runs (288 to 290 atoms): 209 to 521 s each on 32 vCPUs (AMD EPYC, AMD EPYC 9755).", "r²SCAN rough single points on the proposed forms in our DFT code, 5 runs (288 to 290 atoms): 102 to 309 s each on 16 vCPUs (AMD EPYC, Intel Xeon, Intel Xeon Platinum 8488C).", "r²SCAN relaxation in our DFT code, 2 runs (288 atoms): 195 to 267 s each on 32 vCPUs (AMD EPYC).", "HSE06 relaxation in our DFT code, 2 runs (289 to 290 atoms): 573 to 642 s each on 32 vCPUs (AMD EPYC, Intel Xeon).", "HSE06 single point with a search for lower states in our DFT code, 4 runs (288 to 289 atoms): 78 to 87 s each on one H200.", "HSE06 relaxation in our DFT code, 3 runs (288 atoms): 27 to 43 s each on one H200.", "HISS single point with a search for lower states in our DFT code, 3 runs (288 atoms): 98 to 116 s each on one H200.", "HISS single point with a search for lower states in our DFT code, 2 runs (289 to 290 atoms): 105 to 114 s each on one H100.", "TASK single point with a search for lower states in our DFT code, 4 runs (288 to 289 atoms): 211 to 557 s each on 32 vCPUs (AMD EPYC).", "relaxations with a learned potential, and not DFT, 2 runs (290 atoms): 7 to 10 s each on one shared H100.", "HSE06 single point with a search for lower states in our DFT code (290 atoms): 84 s on one H100.", "r²SCAN displacements of hydrogen in our DFT code (290 atoms): 1,814 s on 16 vCPUs (Intel Xeon)."]}